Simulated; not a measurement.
{"formula": "Ba2Ni2Si", "space_group": "R-3m", "property": "Bader charges", "method": {"name": "r²SCAN+rVV10, with Bader's analysis of an all-electron density by linearised augmented plane waves (LAPW), on the structure that was relaxed by PAW", "program": "The DFT code, after a first analysis in the DFT code", "known_error": "LAPW is used since a first analysis by PAW showed a very flat density between the atoms. There a small change of the density can create, remove or multiply the electrons outside the atoms, and the DFT code warns that even a small error or strain can change an atom's charge by over 1 e. We give no figure for LAPW's own error, and these values are for one functional, one volume and one k-mesh, and for its default basis. A larger basis can still change or remove a faint maximum."}, "notes": ["A Bader charge is not an oxidation state: in a salt it's usually smaller, and in an alloy it also counts how the atoms share the space.", "Our own script averages the atoms' charges, and gives any maximum of the density on a bond between two like atoms of a non-metal or metalloid to those atoms.", "Electrons between the atoms, as in an electride, count as an atom's unless the density has a maximum there.", "The remaining notes are on the crystal's structure and ground state.", "r²SCAN+rVV10 can give a metal moments that are too large, or that the real one lacks, and can choose the wrong order."], "caution": "The crystal's structure or ground state is in some doubt; see the notes after the results.", "structure": {"cell": {"a": 4.054, "c": 27.666}, "sites": [["Ba", "6c", 0, 0, 0.4278], ["Ni", "6c", 0, 0, 0.3184], ["Si", "3a", 0, 0, 0]], "relaxed_in": "r²SCAN+rVV10", "starting_structure": "a calculated one from the Alexandria database"}, "values": {"mean_charges_e": {"Ba": 0.73, "Ni": -0.57, "Si": -0.21}, "mean_basin_volumes_Å3": {"Ba": 39.2, "Ni": 15.9, "Si": 18.2}, "electrons_outside_the_atoms_per_formula_unit": 0.11}, "ground_state": {"method": "r²SCAN+rVV10", "program": "dft", "energy_above_hull_meV_per_atom": 21, "magnetic_order": "ferromagnetic", "kind_of_order_is_decided_in_this_method": false}, "notes_on_the_results": {"notes": ["The density has maxima away from the nuclei, whose 0.11 electrons per formula unit belong to no atom.", "Those maxima are faint: on the way to a nearby nucleus the density falls by at most 0.16%. The charges of a formula unit's atoms add up to the electrons outside the atoms, and so depend on them too.", "No other run in this record confirms LAPW's figures.", "The LAPW run was spin-polarised, and its cell of 5 atoms ended with an absolute magnetisation of 1.05 μB, for the first analysis's 1.04. Its warning lost_moment compares with the moments that it began with.", "The basins leave out 2% of the cell, where the density is under 0.001 electrons per bohr³ or belongs to no atom.", "The remaining notes are on the crystal's structure and ground state.", "The magnetic order is undecided, since a rougher run with opposed spins, which are slight within the atomic spheres, ended near or below parallel spins and wasn't followed up."]}, "run_times": {"this_property": ["r²SCAN+rVV10 single point with Bader charges, 2 runs (5 atoms, 722 k-points, spin-polarised): 65 s to 1.7 min each on 4 vCPUs (AMD EPYC).", "r²SCAN+rVV10 all-electron LAPW single point with Bader charges (5 atoms, 722 k-points, spin-polarised): 9.1 min on 4 vCPUs (Intel Xeon).", "Together these used 48 vCPU-minutes."]}}